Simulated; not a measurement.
{"formula": "PbCd2Ni2O6", "space_group": "C2/m", "property": "band gap", "method": {"name": "HSE06, without phonons or spin–orbit coupling, but for the values that name the coupling", "program": "dft", "known_error": "In our tests on 44 magnetic insulators of 3d metals, HSE06 missed the measured gap, mostly an edge of absorption, by 0.7 eV on average, and was usually too wide."}, "notes": ["Whether the gap is direct is judged in the zone of the magnetic cell, which is twice as large as the crystal's primitive cell and folds its bands.", "That is with the moments along c, and is only an estimate, since a magnet's band edges may be other states in the two methods.", "The remaining notes are on the crystal's structure and ground state.", "r²SCAN+U can choose the wrong magnetic order, or give one to a crystal that really has none."], "structure": {"cell": {"a": 5.425, "b": 9.43, "c": 5.678, "beta": 109.4}, "sites": [["Pb", "2a", 0, 0, 0], ["Cd", "4h", 0, 0.1726, 0.5], ["Ni", "4g", 0, 0.3356, 0], ["O", "4i", 0.2571, 0, 0.7839], ["O", "8j", 0.2315, 0.1786, 0.2135]], "relaxed_in": "r²SCAN+U (U = 2.4 eV on Ni)", "starting_structure": "a calculated one from the Alexandria database"}, "values": {"band_gap_eV": 1.58, "gap_type": "direct", "least_direct_gap_eV": 1.58, "band_gap_with_spin_orbit_eV": 1.59, "sizes_of_the_largest_moments_within_atomic_spheres_μB": {"Ni": 1.7}}, "ground_state": {"method": "r²SCAN+U", "program": "dft", "energy_above_hull_meV_per_atom": 76, "band_gap_eV": 0.73, "band_gap_with_spin_orbit_eV": 0.74, "magnetic_order": "antiferromagnetic"}, "notes_on_the_results": {"notes": ["The gap with spin–orbit coupling is HSE06's, plus the 0.01 eV that the coupling adds to the gap in r²SCAN+U on this structure.", "The coupling changes the ground state's gap by at most a third, and on average narrows its direct gaps by under a third of the least one, so the bands are taken not to be inverted by it."]}, "run_times": {"this_property": ["HSE06 single point with band energies (22 atoms, 32 k-points, bands at 2 k-points, spin-polarised): 3.6 min on 16 vCPUs (Intel Xeon)."]}}